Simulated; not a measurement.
{"property": "segregation of a dopant, solute or vacancy to a planar fault", "host": "Cu", "host_structure": "fcc", "fault": "extrinsic stacking fault on (1 1 1)", "guest": "Au on a site of Cu", "series": ["Guests on sites of Cu at the extrinsic stacking fault on (1 1 1) in fcc Cu"], "definition": "A segregation energy is that of the cell with the guest at a site, less that with it at the reference, 12.4 Å from the fault's middle. A negative one means that the fault binds the guest.", "method": "r²SCAN, with plane waves and PAW, in a fixed periodic cell of 156 sites, in which the faults lie 27 Å apart and the guest 8.8 Å from its images. The learned potential PET-MAD, which knows no charge, relaxed 15 starts, with the guest or its neighbours pushed off each site. r²SCAN relaxed every atom, from each ideal site, keeping each start's symmetry. The plane waves faded out smoothly about a cutoff of 450 eV, with Gaussian smearing of 0.2 eV, and energies are taken to zero width. It was relaxed on 4×4×1 k-points, and its energy is on 7×7×2. The DFT code's search for lower electronic states ran on each final structure, on the coarser mesh, and included magnetic ones. PBEsol and RPBE repeated the main sites as single points on r²SCAN's structures, at 360 and 360 eV. The structures were scaled by 0.997 for PBEsol and 1.027 for RPBE, which brings the pure host to that functional's own volume. There is no spin–orbit coupling, and no vibration or temperature. Neighbours are listed out to 3.08 Å, or to 1.22 times the nearest one's distance if that is more.", "known_errors": "No segregation energy has been checked directly. The changes that they imply in an intrinsic fault's energy missed their check against four measured alloys of Cu and Ag, with 5 to 10% of solute: all fell, as measured, but the median error was 75% (8 mJ/m²), and the three of Cu fell too far. Wider or longer cells, or denser k-meshes, moved the energies of ten substitutional solutes in nonmagnetic elemental metals by 0.005 eV (5%) on average, and at most by 0.02. Larger cells weren't tried in compounds. A search with three times the starts and no symmetry changed one of 13 cases drawn at random, none of them an interstitial, by over 0.01 eV. That was Ni in TiN, by 0.06, which can leave its site in several directions. A metal's expansion is an estimate, corrected by the finer mesh's stress and a guessed stiffness, and can differ by 0.05 Å from its relaxed structure's.", "segregation_energy_on_the_site_nearest_the_fault's_middle_eV": {"r2SCAN": -0.006, "PBEsol": -0.007, "RPBE": -0.005}, "agreement": "Every method is within 0.01 of zero.", "lowest_site_near_the_fault": {"height_ang": -2.07, "segregation_energy_eV": {"r2SCAN": -0.01, "PBEsol": -0.01, "RPBE": -0.007}}, "sites": [{"height_ang": 0.0, "segregation_energy_eV": {"r2SCAN": -0.006, "PBEsol": -0.007, "RPBE": -0.005}, "r2SCAN": {"without_the_guest": {"stacking": "cubic", "neighbours_ang": "12 Cu at 2.529", "bader_charge_e": 0.0}, "neighbours_ang": "6 Cu at 2.588, 6 Cu at 2.601", "move_off_the_site_ang": 0.0, "bader_charge_e": -0.58, "segregation_on_the_coarser_mesh_eV": -0.009}}, {"height_ang": -2.07, "segregation_energy_eV": {"r2SCAN": -0.01, "PBEsol": -0.01, "RPBE": -0.007}, "r2SCAN": {"without_the_guest": {"stacking": "hexagonal", "neighbours_ang": "12 Cu at 2.530", "bader_charge_e": 0.0}, "neighbours_ang": "6 Cu at 2.589, 6 Cu at 2.605", "move_off_the_site_ang": 0.0, "bader_charge_e": -0.58, "segregation_on_the_coarser_mesh_eV": -0.012}}, {"height_ang": -4.14, "segregation_energy_eV": {"r2SCAN": -0.003}, "r2SCAN": {"without_the_guest": {"stacking": "cubic", "neighbours_ang": "9 Cu at 2.528, 3 Cu at 2.532", "bader_charge_e": 0.0}, "neighbours_ang": "6 Cu at 2.588, 3 Cu at 2.598, 3 Cu at 2.604", "move_off_the_site_ang": 0.0, "bader_charge_e": -0.58, "segregation_on_the_coarser_mesh_eV": -0.004}}, {"height_ang": -10.33, "segregation_energy_eV": {"r2SCAN": 0.0}, "r2SCAN": {"without_the_guest": {"stacking": "cubic", "neighbours_ang": "12 Cu at 2.528", "bader_charge_e": 0.0}, "neighbours_ang": "6 Cu at 2.588, 6 Cu at 2.600", "move_off_the_site_ang": 0.0, "bader_charge_e": -0.58, "segregation_on_the_coarser_mesh_eV": 0.0}}, {"height_ang": -12.39, "role": "the reference", "stands_at_eV": 0.0, "r2SCAN": {"without_the_guest": {"stacking": "cubic", "neighbours_ang": "12 Cu at 2.528", "bader_charge_e": 0.0}, "neighbours_ang": "6 Cu at 2.588, 6 Cu at 2.600", "move_off_the_site_ang": 0.0, "bader_charge_e": -0.58}}], "change_in_the_fault's_energy_for_each_percent_of_those_sites_mJ_per_m2": {"about": "It's an estimate for dilute guests spread at random, with no segregation. One part sums the energies on the 5 atomic planes of Cu nearest the fault, and is uncertain by about 0.7, from the reference alone. The other is from the fault's own stress, as each per cent changes the lattice by +0.206%, taken as alike along all axes.", "r2SCAN": -0.3, "its_parts": {"from_the_sites": -0.9, "from_the_lattice": 0.6}}, "relaxation_volume_at_the_reference_from_the_cell's_pressure_r2SCAN_ang3": 7.0, "clean_fault_r2SCAN": {"energy_mJ_per_m2": 52.7, "expansion_along_the_normal_ang": 0.01, "volume_for_each_site_ang3": 11.43}, "perfect_crystal_r2SCAN": {"space_group": "Fm-3m (225)", "unstrained_cell_to_which_the_indices_refer": {"a_ang": 3.576, "b_ang": 3.576, "c_ang": 3.576, "alpha": 90.0, "beta": 90.0, "gamma": 90.0}, "bulk_modulus_at_fixed_shape_and_sites_GPa": 162}, "structures_r2SCAN": {"about": "The atoms are those nearest the guest, in Å from it, with z along the fault's normal.", "cell_ang": [[7.585, -4.379, 0.0], [0.0, 8.759, 0.0], [0.0, 0.0, 26.848]], "at_a_height_of_0.0_ang": ["Au 0.000 0.000 0.000", "Cu 1.294 2.241 0.000", "Cu 2.588 0.000 0.000", "Cu -1.294 -2.241 0.000", "Cu 1.294 -2.241 0.000", "Cu -2.588 0.000 0.000", "Cu -1.294 2.241 0.000", "Cu -1.294 -0.747 -2.130", "Cu 0.000 1.494 -2.130", "Cu -1.294 0.747 2.130", "Cu 1.294 -0.747 -2.130", "Cu 0.000 -1.494 2.130", "Cu 1.294 0.747 2.130", "Cu -2.530 -1.460 2.080", "Cu 2.530 1.460 -2.080", "Cu 2.530 -1.460 2.080", "Cu 0.000 -2.921 -2.080", "Cu 0.000 2.921 2.080", "Cu -2.530 1.460 -2.080", "Cu 0.000 0.000 -4.164", "Cu 0.000 0.000 4.164", "Cu 3.793 2.190 0.000", "Cu 0.000 4.379 0.000", "Cu 3.793 -2.190 0.000", "Cu -1.265 3.659 -2.082", "Cu -2.536 2.925 2.082", "Cu 2.536 -2.925 -2.082", "Cu 1.265 -3.659 2.082"], "at_the_reference": ["Au 0.000 0.000 0.000", "Cu 1.294 2.241 0.000", "Cu 2.588 0.000 0.000", "Cu -1.294 -2.241 0.000", "Cu 1.294 -2.241 0.000", "Cu -2.588 0.000 0.000", "Cu -1.294 2.241 0.000", "Cu 1.296 0.748 -2.127", "Cu 0.000 -1.496 -2.127", "Cu -1.296 0.748 -2.127", "Cu -1.296 -0.748 2.127", "Cu 1.296 -0.748 2.127", "Cu 0.000 1.496 2.127", "Cu 2.527 1.459 2.076", "Cu -2.527 -1.459 -2.076", "Cu 0.000 -2.918 2.076", "Cu 2.527 -1.459 -2.076", "Cu -2.527 1.459 2.076", "Cu 0.000 2.918 -2.076", "Cu -3.793 -2.190 0.000", "Cu 0.000 4.379 0.000", "Cu 3.793 -2.190 0.000", "Cu 2.539 -2.925 2.079", "Cu 1.264 -3.661 -2.078", "Cu -1.264 3.661 2.079", "Cu -2.539 2.925 -2.078", "Cu 1.266 0.731 4.157", "Cu -1.266 -0.731 -4.157", "Cu 0.000 -1.462 4.157", "Cu 1.266 -0.731 -4.157"]}, "run_times": ["r²SCAN relaxation of the perfect crystal, in the DFT code (1 atoms): 12 s on 8 vCPUs (AMD EPYC).", "r²SCAN relaxation of a fault, with single points of it and of the perfect crystal, in the DFT code (13 atoms): 270 s on 16 vCPUs (AMD EPYC).", "a search of a guest's sites and forms on the learned potential PET-MAD (156 atoms): 43 s on 16 vCPUs (Intel Xeon).", "r²SCAN runs of the wide cell without a guest, in the DFT code, 2 runs (156 atoms): 132 to 492 s each on 16 vCPUs (Intel Xeon, Intel Xeon 6975P-C).", "r²SCAN relaxation and single point of a guest at one site, in the DFT code, 5 runs (156 atoms): 1,663 to 2,548 s each on 16 vCPUs (AMD EPYC 9755, Intel Xeon 6975P-C).", "PBEsol search for the perfect crystal's volume, in the DFT code (1 atoms): 4 s on 8 vCPUs (AMD EPYC).", "PBEsol single points on r²SCAN's structures, in the DFT code, 3 runs (156 atoms): 453 to 981 s each on 16 vCPUs (Intel Xeon, Intel Xeon 6975P-C).", "RPBE search for the perfect crystal's volume, in the DFT code (1 atoms): 6 s on 8 vCPUs (AMD EPYC).", "RPBE single points on r²SCAN's structures, in the DFT code, 3 runs (156 atoms): 454 to 618 s each on 16 vCPUs (AMD EPYC 9755, Intel Xeon)."]}